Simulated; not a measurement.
{"formula": "KAg3VSe4", "space_group": "P-43m", "property": "electric field gradients and quadrupole couplings", "method": {"name": "r²SCAN+rVV10", "program": "dft", "known_error": "In our tests on 74 crystals, none a known magnet or with a U, 83 quadrupole couplings lay typically 10% from the measured ones, but small ones can be far off, and in four salts with nearly degenerate d orbitals Fe's Mössbauer splittings were mostly 1.6 to 3 times too large."}, "notes": ["The gradients are for atoms at rest. Vzz is the tensor's principal value of largest size. A coupling is the size of eQVzz/h, for the isotope's tabulated quadrupole moment Q (Stone, IAEA, INDC(NDS)-0833, 2021).", "The remaining notes are on the crystal's structure and ground state.", "r²SCAN+rVV10 can give a metal moments that are too large, or that the real one lacks, and can choose the wrong order."], "caution": "Some of these results are doubtful; see the notes after them.", "values": {"sites": {"K": {"Vzz_1e21_V_per_m2": 0.25, "asymmetry": 0.0, "isotope": "39K", "quadrupole_coupling_size_MHz": 0.358, "highest_NQR_line_MHz": 0.179}, "Ag": {"Vzz_1e21_V_per_m2": -4.42, "asymmetry": 0.06, "Vzz_axis": "along ⟨100⟩"}, "V": {"Vzz_1e21_V_per_m2": 7.13, "asymmetry": 0.0, "isotope": "51V", "quadrupole_coupling_size_MHz": 8.96, "highest_NQR_line_MHz": 1.92}, "Se": {"Vzz_1e21_V_per_m2": 5.42, "asymmetry": 0.85}}}, "structure": {"cell": {"a": 6.332}, "sites": [["K", "1a", 0, 0, 0], ["Ag", "3c", 0, 0.5, 0.5], ["V", "1b", 0.5, 0.5, 0.5], ["Se", "4e", 0.2828, 0.2828, 0.2828]], "relaxed_in": "r²SCAN+rVV10", "starting_structure": "a calculated one from the Open Quantum Materials Database"}, "ground_state": {"method": "r²SCAN+rVV10", "program": "dft", "energy_above_hull_meV_per_atom": 90, "magnetic_order": "antiferromagnetic", "kind_of_order_is_decided_in_this_method": false}, "notes_on_the_results": {"notes": ["Among the atoms of Ag, Vzz lies along 3 different directions.", "By Löwdin's projections, Ag's d orbitals hold 9.87 electrons, and dxy + dx²−y² − (dxz + dyz)/2 − dz² is +0.01, with z along the axis of Vzz. These counts move charge from anions to cations, so they compare only between sites with like neighbours, and to about 0.03 electron. A positive imbalance makes Vzz more positive, but uneven p orbitals, which aren't counted, often outweigh it.", "At K, V and Se, a coarser mesh of k-points may change the gradient by up to a quarter, or by 0.04 × 10²¹ V/m² where it is small.", "The gradients are those of the magnetic state, whose order, uneven filling of the orbitals or slight distortion can give a site a gradient or an asymmetry that the structure's symmetry forbids. Where it makes a site's atoms differ, the largest is given. Vzz runs from −4.42 to −3.65 at Ag. An NQR line leaves out the hyperfine field of that order, which would split it.", "Where the asymmetry is near 1, Vzz's sign and axis say little.", "The remaining notes are on the crystal's structure and ground state.", "The magnetic order is undecided, since the lowest states are too close to rank with confidence.", "The V ions lie on a symmetry axis and, by a rough count from the net moment, may have their d level partly filled. Uniform strains that split it led to no clearly lower state, but no run started from a Jahn–Teller distortion that alternates from ion to ion. So r²SCAN+rVV10 could have missed a gap that needs such a distortion, or an order of the orbitals or charges.", "In its magnetic order, a distortion strains the crystal by up to 2.1%, which is averaged out in the structure that is given.", "The ground state's bands, in r²SCAN+rVV10, touch or overlap only slightly, and that functional can close a real gap."]}, "run_times": {"this_property": ["r²SCAN+rVV10 single point with electric field gradients, 2 runs (18 atoms, spin-polarised): 38 s (192 k-points) and 3.4 min (384 k-points) on 16 vCPUs.", "r²SCAN+rVV10 single point (18 atoms, 256 k-points, spin-polarised): 61 s on 16 vCPUs (AMD EPYC).", "Together these used 80 vCPU-minutes."]}}